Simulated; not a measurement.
{"molecule": "WHCl5", "what": "How pentachlorohydridotungsten ionises, takes up an electron and breaks into ions, in the gas", "formula": "HCl5W", "about": "Each species is calculated as one molecule in vacuum, in its lowest form found. Molecules are chosen to fill series, and some have never been made.", "series": ["The ions of WCl5X, in the gas", "The ions of WHX5, in the gas", "The ions of WH₆₋ₙClₙ, in the gas", "The ions of WHClₙ, in the gas", "Ions by the loss of X from WCl5X, in the gas", "Ions by the loss of H from WHX5, in the gas", "Ions by the loss of H from WH₆₋ₙClₙ, in the gas", "Ions by the loss of H from WHClₙ, in the gas", "Ions by the loss of Cl from WCl5X, in the gas", "Ions by the loss of X from WHX5, in the gas", "Ions by the loss of Cl from WH₆₋ₙClₙ, in the gas", "Ions by the loss of Cl from WHClₙ, in the gas"], "method": {"program": "PySCF 2.15.1, with density fitting. Our own code converges most of its orbitals, by direct minimisation, moves the atoms, and does some of its sums in a faster order.", "structures": "Relaxed in ωB97X-D3(BJ) and def2-TZVP (def2-SVP on C and H past 12 atoms), with core potentials beyond Kr, and with diffuse s and p functions for an anion. Differences of its forces gave the harmonic vibrations. Hirshfeld's charges and spins rest on spherical, spin-restricted Hartree–Fock atoms in their ground configurations, with fractional fillings.", "search": "A neutral's shapes, conformers and spins were searched with the learned potential OrbMol-v2, and then with DFT. Each ion was relaxed in its likely spins, first in def2-SVP, from the neutral's structure, from forms that the potential proposed and, with up to 8 atoms, from stretched and bent ones. It's the lowest form that any start reached, even if its bonds changed. Other isomers weren't searched for, and may lie lower.", "energies": "Differences of single points on those structures, with all electrons and scalar relativity (X2C), in x2c-TZVPPall with diffuse s, p and d functions (on H, x2c-TZVPall with a diffuse s). Each electronic state is the lowest found in ωB97X-D3(BJ), and the other methods start from it. Open shells are unrestricted, and so is a singlet where that was found to lower it. The main method is ωB97M-V, whose VV10 term is added after convergence, and B2GP-PLYP is a double hybrid. Each species has the spin that is lowest in ωB97M-V, unless all three other functionals put another lower. PBE0, and r²SCAN more so, tend to spread a hole or an extra electron too widely, which makes such ions too stable. An anion counts only if it holds its electron, in ωB97M-V and at its own structure, since the energy of one that doesn't depends on the basis.", "CCSD(T)": "On BHandHLYP's determinant of the same state, in x2c-QZVPPall with diffuse s to f functions (on H, x2c-TZVPPall with diffuse s and p). The empty orbitals are cut to the natural ones with fillings over about 10⁻⁴, and MP2 adds the rest. The valence is correlated, with the outer core of groups 1 to 12 and the filled d shell of groups 13 and 14. It isn't extrapolated to a complete basis.", "shared_terms": "Every method's value includes the same spin–orbit shift, from two-component X2C with Boettger's screening, in a split-valence basis, with 30% exact and 70% non-collinear Slater exchange, whose spin part is scaled where a transition metal's spin would otherwise change. In tests that scaling itself lowered a state by up to 0.14 eV (2% of an ionisation energy), and which states had it isn't recorded. The shift can also miss much of a degenerate level's lowering, which matters most in small radicals of heavy metals. Adiabatic values and thresholds are for 0 K, with the same unscaled zero-point energies. Vertical ones have none. An affinity is positive where the anion lies below the neutral.", "neutrals_whose_search_was_refined_in_PBE0-D3(BJ)_in_dft": ["WHCl5", "WCl5", "WHCl4"]}, "checks_against_measurements": ["On 24 measured vertical ionisation energies of transition metals' compounds (d⁰ and d¹⁰ halides and oxides, metallocenes and two carbonyls), ωB97M-V is off by a mean of 0.22 eV (2.3%), which passes the limit of 5% that was set beforehand, as do its trends. It had no case like this one, so this counts as unchecked.", "On 23 measured adiabatic ionisation energies of transition metals' compounds (small oxides, carbonyls, Cp compounds and three monofluorides), ωB97M-V is off by a mean of 0.22 eV (2.9%), which passes the limit of 5% that was set beforehand, as do its trends. It had no case like this one, so this counts as unchecked.", "On 36 measured adiabatic electron affinities of transition metals' compounds (mostly oxides and carbonyls, with only two halides), ωB97M-V is off by a mean of 0.20 eV (9.8%), which passes the limit of 12% that was set beforehand, as do its trends. It had no case like this one, so this counts as unchecked.", "On 14 measured vertical detachment energies (two thirds of them of metal halides' closed-shell anions), ωB97M-V is off by a mean of 0.13 eV (2.7%), but that is too few to judge. It gave no value for 1 more. Its mean signed error is -2.0%, and its largest is 0.22 eV. Its differences between related molecules are 17% off, and 5 of the 5 that are clearly not zero have the right sign. The other methods' mean errors are PBE0-D3(BJ) 11.1% on 14, r²SCAN-D4 15.0% on 14, B2GP-PLYP-D3(BJ) 5.4% on 14, CCSD(T) 1.2% on 14.", "On 16 measured thresholds of dissociative ionisation (of halomethanes, three hydrides and three carbonyls), ωB97M-V is off by a mean of 0.25 eV (2.1%), which passes the limit of 3% that was set beforehand, as do its trends. It had no case like this one, so this counts as unchecked.", "Vertical affinities and the other thresholds have no check of their own."], "check_of_the_search": "120 of these molecules, of up to 25 atoms, were drawn at random and calculated again from other starts, with twice the search. Of 63 main-group ones, 59 kept their ionisation energies and adiabatic affinity within 0.05 eV (about 0.5% of an ionisation energy), and in 1 a value changed by over 0.2 eV or only one search found the ion. Of 57 with a transition metal, 54 kept their ionisation energies and adiabatic affinity within 0.05 eV (about 0.5% of an ionisation energy), and in none a value changed by over 0.2 eV or only one search found the ion.", "check_in_a_second_code": "Psi4 1.11 repeated ωB97M-V's single points for 56 small molecules drawn at random, from its own first guess and with no search for the electronic state. Of 99 adiabatic ionisation energies and affinities, 88 agree within 0.02 eV (about 0.2% of an ionisation energy, or 1% of an affinity), and 9 differ by over 0.1 eV. In 8 of those Psi4's total energies are the higher, as they would be if it stopped in a higher state. The median difference is 0.3 meV. ", "doubts": ["Some of these results are doubtful; see the notes after them."], "ionisation": {"vertical_ionisation_energy": {"eV": {"ωB97M-V": 10.65, "PBE0-D3(BJ)": 10.3, "r²SCAN-D4": 10.04, "B2GP-PLYP-D3(BJ)": 10.64, "CCSD(T)": 10.53}, "agreement": "They agree on its sign, and span 0.61 eV (6% of ωB97M-V's).", "of_which_eV": {"spin–orbit": 0.0}}, "adiabatic_ionisation_energy": {"the_ion_is": "rearranged", "eV": {"ωB97M-V": 7.33, "PBE0-D3(BJ)": 7.45, "r²SCAN-D4": 7.57, "B2GP-PLYP-D3(BJ)": 7.47, "CCSD(T)": 7.48}, "agreement": "They agree on its sign, and span 0.24 eV (3% of ωB97M-V's).", "of_which_eV": {"zero-point": -0.03, "spin–orbit": -0.08}}, "the_ion's_relaxation_from_the_neutral's_structure_in_ωB97M-V_eV": -3.21, "the_orbital_that_is_emptied_in_ωB97M-V": {"percent_on": {"Cl 3p": 68, "H 1s": 16, "W 5d": 14}, "rms_radius_Å": 2.2, "without_that_electron_it_is_a": "doublet"}, "notes": ["WHCl5⁺ has 1 stretched or broken W–H bond (3.23 Å) and 1 new Cl–H contact at a bonding distance (1.29 Å).", "A spectrum is unlikely to show the adiabatic value, since that form is so unlike the neutral, and a barrier may lie between them.", "In the search's def2-SVP, the lowest form with the neutral's bonds is a doublet 2.7 eV higher, which may not be a minimum."]}, "attachment": {"vertical_electron_affinity": {"eV": {"ωB97M-V": 3.5, "PBE0-D3(BJ)": 3.26, "r²SCAN-D4": 3.02, "B2GP-PLYP-D3(BJ)": 3.19, "CCSD(T)": 3.35}, "agreement": "They agree on its sign, and span 0.48 eV (14% of ωB97M-V's).", "of_which_eV": {"spin–orbit": 0.02}}, "adiabatic_electron_affinity": {"eV": {"ωB97M-V": 3.98, "PBE0-D3(BJ)": 3.69, "r²SCAN-D4": 3.57, "B2GP-PLYP-D3(BJ)": 3.66, "CCSD(T)": 3.83}, "agreement": "They agree on its sign, and span 0.41 eV (10% of ωB97M-V's).", "of_which_eV": {"zero-point": 0.07, "spin–orbit": 0.09}}, "anion's_vertical_detachment_energy": {"eV": {"ωB97M-V": 4.23, "PBE0-D3(BJ)": 3.92, "r²SCAN-D4": 3.67, "B2GP-PLYP-D3(BJ)": 3.78, "CCSD(T)": 3.96}, "agreement": "They agree on its sign, and span 0.56 eV (13% of ωB97M-V's).", "of_which_eV": {"spin–orbit": 0.11}}, "the_ion's_relaxation_from_the_neutral's_structure_in_ωB97M-V_eV": -0.34, "the_extra_electron's_orbital_in_the_relaxed_anion_in_ωB97M-V": {"percent_on": {"W 5d": 67, "Cl 3p": 30}, "rms_radius_Å": 1.7, "without_that_electron_it_is_a": "singlet"}}, "breaking": {"a_threshold_is": "The least energy that an electron has to bring, for two parts at rest in their lowest forms. An ion can appear later than that, since no barrier or rate of breaking is calculated, and attachment happens only at the molecule's resonances, which aren't calculated either. A negative threshold means that the step gives out energy. To break a bond into neutrals or an ion pair, an electron usually has to excite the molecule first, which can take several eV more than the energy given. Only the breaks that are listed were calculated, and another, such as one within a ligand or the loss of H2 or HX, may need less.", "breaks": [{"parts": [{"species": "WCl5", "name": "tungsten pentachloride", "spins": {"WCl5": "doublet", "WCl5⁺": "singlet", "WCl5⁻": "triplet"}, "in_ωB97M-V_eV": {"adiabatic ionisation energy": 8.82, "adiabatic electron affinity": 3.58}}, {"species": "H", "name": "hydrogen atom", "spins": {"H": "doublet", "H⁺": "singlet", "H⁻": "singlet"}, "in_ωB97M-V_eV": {"adiabatic ionisation energy": 13.45, "adiabatic electron affinity": 0.76}}], "thresholds": [{"bond dissociation energy at 0 K": "WHCl5 → WCl5 + H", "eV": {"ωB97M-V": 1.24, "PBE0-D3(BJ)": 1.3, "r²SCAN-D4": 1.44, "B2GP-PLYP-D3(BJ)": 1.33, "CCSD(T)": 1.35}, "agreement": "They agree on its sign, and span 0.20 eV (16% of ωB97M-V's).", "of_which_eV": {"zero-point": -0.25, "spin–orbit": -0.11}}, {"dissociative ionisation": "e⁻ + WHCl5 → WCl5⁺ + H + 2 e⁻", "eV": {"ωB97M-V": 10.06, "PBE0-D3(BJ)": 9.85, "r²SCAN-D4": 9.77, "B2GP-PLYP-D3(BJ)": 9.73, "CCSD(T)": 9.97}, "agreement": "They agree on its sign, and span 0.33 eV (3% of ωB97M-V's).", "of_which_eV": {"zero-point": -0.23, "spin–orbit": 0.0}, "dissociation_energy_of_WHCl5⁺_into_these_in_ωB97M-V_eV": 2.73}, {"dissociative ionisation": "e⁻ + WHCl5 → WCl5 + H⁺ + 2 e⁻", "eV": {"ωB97M-V": 14.69, "PBE0-D3(BJ)": 14.94, "r²SCAN-D4": 15.05, "B2GP-PLYP-D3(BJ)": 14.9, "CCSD(T)": 14.96}, "agreement": "They agree on its sign, and span 0.36 eV (2% of ωB97M-V's).", "of_which_eV": {"zero-point": -0.25, "spin–orbit": -0.11}, "dissociation_energy_of_WHCl5⁺_into_these_in_ωB97M-V_eV": 7.36}, {"dissociative attachment": "e⁻ + WHCl5 → WCl5⁻ + H", "eV": {"ωB97M-V": -2.34, "PBE0-D3(BJ)": -1.99, "r²SCAN-D4": -1.68, "B2GP-PLYP-D3(BJ)": -1.94, "CCSD(T)": -2.1}, "agreement": "They agree on its sign, and span 0.66 eV (28% of ωB97M-V's).", "of_which_eV": {"zero-point": -0.27, "spin–orbit": -0.05}, "dissociation_energy_of_WHCl5⁻_into_these_in_ωB97M-V_eV": 1.64}, {"dissociative attachment": "e⁻ + WHCl5 → WCl5 + H⁻", "eV": {"ωB97M-V": 0.47, "PBE0-D3(BJ)": 0.72, "r²SCAN-D4": 0.76, "B2GP-PLYP-D3(BJ)": 0.82, "CCSD(T)": 0.63}, "agreement": "They agree on its sign, and span 0.35 eV (74% of ωB97M-V's).", "of_which_eV": {"zero-point": -0.25, "spin–orbit": -0.11}, "dissociation_energy_of_WHCl5⁻_into_these_in_ωB97M-V_eV": 4.45}, {"ion pair": "e⁻ + WHCl5 → WCl5⁺ + H⁻ + e⁻", "eV": {"ωB97M-V": 9.29, "PBE0-D3(BJ)": 9.27, "r²SCAN-D4": 9.09, "B2GP-PLYP-D3(BJ)": 9.22, "CCSD(T)": 9.25}, "agreement": "They agree on its sign, and span 0.20 eV (2% of ωB97M-V's).", "of_which_eV": {"zero-point": -0.23, "spin–orbit": 0.0}}]}, {"parts": [{"species": "WHCl4", "name": "tetrachlorohydridotungsten", "spins": {"WHCl4": "doublet", "WHCl4⁺": "singlet", "WHCl4⁻": "triplet"}, "in_ωB97M-V_eV": {"adiabatic ionisation energy": 8.32, "adiabatic electron affinity": 3.24}}, {"species": "Cl", "name": "chlorine atom", "spins": {"Cl": "doublet", "Cl⁺": "triplet", "Cl⁻": "singlet"}, "in_ωB97M-V_eV": {"adiabatic ionisation energy": 12.99, "adiabatic electron affinity": 3.59}}], "thresholds": [{"bond dissociation energy at 0 K": "WHCl5 → WHCl4 + Cl", "eV": {"ωB97M-V": 2.05, "PBE0-D3(BJ)": 2.25, "r²SCAN-D4": 2.43, "B2GP-PLYP-D3(BJ)": 2.32, "CCSD(T)": 2.17}, "agreement": "They agree on its sign, and span 0.38 eV (19% of ωB97M-V's).", "of_which_eV": {"zero-point": -0.07, "spin–orbit": -0.1}}, {"dissociative ionisation": "e⁻ + WHCl5 → WHCl4⁺ + Cl + 2 e⁻", "eV": {"ωB97M-V": 10.37, "PBE0-D3(BJ)": 10.37, "r²SCAN-D4": 10.38, "B2GP-PLYP-D3(BJ)": 10.32, "CCSD(T)": 10.33}, "agreement": "They agree on its sign, and span 0.06 eV (1% of ωB97M-V's).", "of_which_eV": {"zero-point": -0.03, "spin–orbit": -0.06}, "dissociation_energy_of_WHCl5⁺_into_these_in_ωB97M-V_eV": 3.04}, {"dissociative ionisation": "e⁻ + WHCl5 → WHCl4 + Cl⁺ + 2 e⁻", "eV": {"ωB97M-V": 15.04, "PBE0-D3(BJ)": 15.23, "r²SCAN-D4": 15.46, "B2GP-PLYP-D3(BJ)": 15.21, "CCSD(T)": 15.07}, "agreement": "They agree on its sign, and span 0.42 eV (3% of ωB97M-V's).", "of_which_eV": {"zero-point": -0.07, "spin–orbit": -0.07}, "dissociation_energy_of_WHCl5⁺_into_these_in_ωB97M-V_eV": 7.71}, {"dissociative attachment": "e⁻ + WHCl5 → WHCl4⁻ + Cl", "eV": {"ωB97M-V": -1.18, "PBE0-D3(BJ)": -0.75, "r²SCAN-D4": -0.48, "B2GP-PLYP-D3(BJ)": -0.67, "CCSD(T)": -0.98}, "agreement": "They agree on its sign, and span 0.70 eV (59% of ωB97M-V's).", "of_which_eV": {"zero-point": -0.13, "spin–orbit": -0.11}, "dissociation_energy_of_WHCl5⁻_into_these_in_ωB97M-V_eV": 2.8}, {"dissociative attachment": "e⁻ + WHCl5 → WHCl4 + Cl⁻", "eV": {"ωB97M-V": -1.53, "PBE0-D3(BJ)": -1.27, "r²SCAN-D4": -1.14, "B2GP-PLYP-D3(BJ)": -1.19, "CCSD(T)": -1.35}, "agreement": "They agree on its sign, and span 0.39 eV (25% of ωB97M-V's).", "of_which_eV": {"zero-point": -0.07, "spin–orbit": -0.06}, "dissociation_energy_of_WHCl5⁻_into_these_in_ωB97M-V_eV": 2.45}, {"ion pair": "e⁻ + WHCl5 → WHCl4⁺ + Cl⁻ + e⁻", "eV": {"ωB97M-V": 6.78, "PBE0-D3(BJ)": 6.85, "r²SCAN-D4": 6.81, "B2GP-PLYP-D3(BJ)": 6.81, "CCSD(T)": 6.8}, "agreement": "They agree on its sign, and span 0.07 eV (1% of ωB97M-V's).", "of_which_eV": {"zero-point": -0.03, "spin–orbit": -0.02}}]}], "notes": ["In ωB97M-V the lowest dissociative ionisation here is e⁻ + WHCl5 → WCl5⁺ + H + 2 e⁻, at 10.06 eV. It's the lowest in the other methods too.", "In ωB97M-V the lowest dissociative attachment here is e⁻ + WHCl5 → WCl5⁻ + H, at -2.34 eV. It's the lowest in the other methods too."]}, "structures": [{"species": "WHCl5", "spin": "singlet", "in_ωB97X-D3(BJ)": {"parts": [{"part": "W", "count": 1, "Hirshfeld_charge_e": 0.53}, {"part": "H", "count": 1, "distances_Å": {"W–H": 1.652}, "Hirshfeld_charge_e": -0.02}, {"part": "Cl", "count": 4, "distances_Å": {"W–Cl": 2.291}, "Hirshfeld_charge_e": -0.11}, {"part": "Cl", "count": 1, "distances_Å": {"W–Cl": 2.247}, "Hirshfeld_charge_e": -0.05}], "angles_degrees": {"Cl–W–Cl": [83, 84, 89, 90, 91, 124, 144, 145], "Cl–W–H": [71, 73, 132, 133]}, "zero_point_energy_eV": 0.431, "harmonic_wavenumbers_cm⁻¹": "24 126 126 156 162 197 233 316 371 400 408 424 812 1003 2201", "atoms_Å": "W 0.000 0.000 0.000; H -1.458 0.733 0.259; Cl -1.490 -0.979 -1.439; Cl 0.322 2.218 0.159; Cl 1.802 -0.378 1.349; Cl 1.376 -0.091 -1.819; Cl -1.086 -1.239 1.593"}}, {"species": "WHCl5⁺", "spin": "doublet", "⟨S²⟩_in_ωB97M-V": 0.75, "starts_relaxed": {"by the learned potential": 19, "by DFT": 10}, "in_ωB97X-D3(BJ)": {"parts": [{"part": "W", "count": 1, "Hirshfeld_charge_e": 0.56, "Hirshfeld_spin": 0.73}, {"part": "H", "count": 1, "distances_Å": {"W–H": 3.23}, "Hirshfeld_charge_e": 0.18, "Hirshfeld_spin": 0.0}, {"part": "Cl", "count": 1, "distances_Å": {"W–Cl": 2.204}, "Hirshfeld_charge_e": 0.01, "Hirshfeld_spin": 0.1}, {"part": "Cl", "count": 2, "distances_Å": {"W–Cl": 2.191}, "Hirshfeld_charge_e": 0.05, "Hirshfeld_spin": 0.02}, {"part": "Cl", "count": 1, "distances_Å": {"W–Cl": 2.194}, "Hirshfeld_charge_e": 0.04, "Hirshfeld_spin": 0.1}, {"part": "Cl", "count": 1, "distances_Å": {"W–Cl": 2.701}, "Hirshfeld_charge_e": 0.1, "Hirshfeld_spin": 0.01}], "angles_degrees": {"Cl–W–Cl": [80, 83, 84, 98, 114, 115, 126, 178], "Cl–W–H": [23, 67, 78, 101, 159]}, "zero_point_energy_eV": 0.403, "harmonic_wavenumbers_cm⁻¹": "53 73 104 132 136 144 163 175 187 444 456 463 472 559 2938", "atoms_Å": "W 0.000 0.000 0.000; H -2.865 -0.061 1.490; Cl -1.545 -1.093 -1.130; Cl -0.405 2.134 0.288; Cl 1.192 -1.277 1.332; Cl 1.470 0.190 -1.617; Cl -1.731 -0.291 2.054"}}, {"species": "WHCl5⁻", "spin": "doublet", "⟨S²⟩_in_ωB97M-V": 0.76, "starts_relaxed": {"by the learned potential": 19, "by DFT": 9}, "in_ωB97X-D3(BJ)": {"parts": [{"part": "W", "count": 1, "Hirshfeld_charge_e": 0.37, "Hirshfeld_spin": 0.79}, {"part": "H", "count": 1, "distances_Å": {"W–H": 1.689}, "Hirshfeld_charge_e": -0.09, "Hirshfeld_spin": 0.0}, {"part": "Cl", "count": 2, "distances_Å": {"W–Cl": 2.363}, "Hirshfeld_charge_e": -0.28, "Hirshfeld_spin": 0.03}, {"part": "Cl", "count": 2, "distances_Å": {"W–Cl": 2.336}, "Hirshfeld_charge_e": -0.27, "Hirshfeld_spin": 0.07}, {"part": "Cl", "count": 1, "distances_Å": {"W–Cl": 2.297}, "Hirshfeld_charge_e": -0.2, "Hirshfeld_spin": 0.01}], "angles_degrees": {"Cl–W–Cl": [85, 87, 92, 93, 117, 158, 173], "Cl–W–H": [72, 85, 88, 158]}, "zero_point_energy_eV": 0.363, "harmonic_wavenumbers_cm⁻¹": "39 84 87 120 130 153 189 268 309 327 358 381 494 846 2073", "atoms_Å": "W 0.000 0.000 0.000; H -1.340 0.577 0.852; Cl -1.865 -0.103 -1.448; Cl 0.457 2.210 -0.602; Cl 1.167 0.417 1.934; Cl 1.212 -0.881 -1.821; Cl -0.459 -2.113 0.884"}}], "notes_on_the_results": {"doubts": ["CCSD(T) is unsure, since its triples move it by 0.66 eV for e⁻ + WHCl5 → WHCl4⁻ + Cl.", "In B2GP-PLYP-D3(BJ), WHCl5⁺ at the neutral's structure slid away from the electronic state that it started in."]}, "run_times": ["ωB97X-D3(BJ) relaxations of a neutral species, with its vibrations, and its single points in four functionals and with spin–orbit coupling, and its ions at that structure, its Hartree–Fock orbitals and its dipole in small fields, in PySCF, 3 runs (6 to 7 atoms): 1,245 to 1,777 s each on 8 vCPUs (AMD EPYC).", "CCSD(T) in a quadruple-zeta basis, in PySCF, 12 runs (6 to 7 atoms): 465 to 19,040 s each on 32 vCPUs (AMD EPYC, Intel Xeon).", "search over the ions' shapes, conformers and spins, with the learned potential OrbMol-v2, 3 runs (6 to 7 atoms): 30 to 38 s each on 4 vCPUs (AMD EPYC).", "ωB97X-D3(BJ) relaxations of a cation, with its vibrations, and its single points in four functionals and with spin–orbit coupling, in PySCF, 3 runs (6 to 7 atoms): 1,019 to 2,484 s each on 8 vCPUs (AMD EPYC).", "ωB97X-D3(BJ) relaxations of an anion, with its vibrations, and its single points in four functionals and with spin–orbit coupling, in PySCF, 3 runs (6 to 7 atoms): 2,007 to 2,728 s each on 8 vCPUs (AMD EPYC).", "ωB97X-D3(BJ) relaxations of a neutral species, with its vibrations, and its single points in four functionals and with spin–orbit coupling, and its ions at that structure, its Hartree–Fock orbitals and its dipole in small fields, in PySCF, 2 runs (1 atoms): 6 to 20 s each on 4 vCPUs (AMD EPYC).", "CCSD(T) in a quadruple-zeta basis, in PySCF, 6 runs (1 atoms): 4 to 10 s each on 4 vCPUs (AMD EPYC).", "ωB97X-D3(BJ) relaxations of a cation, with its vibrations, and its single points in four functionals and with spin–orbit coupling, in PySCF, 2 runs (1 atoms): 4 to 14 s each on 4 vCPUs (AMD EPYC).", "ωB97X-D3(BJ) relaxations of an anion, with its vibrations, and its single points in four functionals and with spin–orbit coupling, in PySCF, 2 runs (1 atoms): 4 to 13 s each on 4 vCPUs (AMD EPYC).", "CCSD(T) in a quadruple-zeta basis, in PySCF, 6 runs (6 atoms): 321 to 4,340 s each on 16 vCPUs (AMD EPYC)."]}